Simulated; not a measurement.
{"formula": "Cr2AsN", "space_group": "Pmmn", "property": "plasma frequency and Fermi velocity", "method": {"name": "r²SCAN", "program": "The DFT code and BoltzTraP2 26.3.1", "known_error": "In our tests on 28 metals, its plasma frequencies missed the measured ones by 13% in the median and were mostly too high, most of all in the magnets Fe and FeSn, at 1.7 and 2.6 times the measured."}, "notes": ["BoltzTraP2 interpolated the bands from 1215 irreducible k-points. The sums over the Fermi surface are at 300 K, without spin–orbit coupling. The plasma frequency is Drude's, unscreened. All electrons are taken to have one mean free path λ, which isn't calculated. Correlations that make electrons heavier are left out.", "These are the figures of the magnetic order that is given, and can change much with that order.", "The remaining notes are on the crystal's structure and ground state.", "r²SCAN can give a metal moments that are too large, or that the real one lacks, and can choose the wrong order."], "caution": "Some of these results are doubtful; see the notes after them.", "structure": {"origin_choice": 2, "cell": {"a": 3.206, "b": 5.307, "c": 5.798}, "sites": [["Cr", "4e", 0.25, 0.0134, 0.1903], ["As", "2a", 0.25, 0.25, 0.5804], ["N", "2b", 0.25, 0.75, 0.9317]], "relaxed_in": "r²SCAN", "starting_structure": "a calculated one from the Open Quantum Materials Database"}, "values": {"plasma_frequency_eV": 1.14, "rms_fermi_velocity_1e5_m_per_s": 2.02, "resistivity_times_mean_free_path_1e-16_ohm_m2": 92.2, "lowest_plasma_frequency_eV": 1.1, "highest_plasma_frequency_eV": 1.22, "resistivity_times_mean_free_path_along_best_axis_1e-16_ohm_m2": 83.4, "resistivity_times_mean_free_path_along_worst_axis_1e-16_ohm_m2": 112}, "ground_state": {"method": "r²SCAN", "program": "dft", "energy_above_hull_meV_per_atom": 188, "magnetic_order": "antiferromagnetic"}, "notes_on_the_results": {"notes": ["The plasma frequency is 1.22 eV along a, 1.10 along c and 1.10 along b, with a root mean square of 1.14. On their own k-mesh, these sums have 0.15 states per eV and atom at the Fermi level.", "The resistivity times λ is 83.4 × 10⁻¹⁶ Ω m² along a, 86.2 along c and 112 along b, with a harmonic mean of 92.2.", "In this method it has few carriers, whose number rests on a slight overlap of the bands, so these figures are only rough.", "The remaining notes are on the crystal's structure and ground state.", "The ground state's bands, in r²SCAN, touch or overlap only slightly, and that functional can close a real gap."]}, "run_times": {"this_property": ["r²SCAN single point with band energies, 8 runs (16 atoms, 462 k-points, spin-polarised): from 23 s (bands at 190 k-points) to 61 s (bands at 320 k-points) on 16 vCPUs (AMD EPYC), summing to 6.2 min.", "BoltzTraP2, band interpolation and Boltzmann transport, 4 runs (16 atoms, 14 bands): from 4 s (78 irreducible k-points) to 12 s (1,215 irreducible k-points) on 4 vCPUs (AMD EPYC), summing to 26 s.", "Together these used 1.7 vCPU-hours."]}}